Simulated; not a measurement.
{"formula": "NiPd4Al", "space_group": "Cmmm", "property": "surface energy and work function", "of": {"face": "(0 1 0)", "termination": "2 Pd, with NiAl at 1.62 Å beneath it as cut"}, "method": {"name": "r²SCAN on a slab", "program": "dft", "known_error": "In our r²SCAN tests on four faces of Fe and Ni, work functions were 0.25 to 1.0 eV too low, and Fe's mean surface energy matched measurement; other magnets' are untested."}, "notes": ["The slab was started in the crystal's magnetic order, and no other was tried at the face.", "The surface stress is rough: in our test on one face of a metal, it went from 0.8 to 1.9 N/m with the mesh and the thickness.", "The moments are sizes, for each element's outermost atoms, however deep those lie. Each is within a sphere whose radius is about 0.4 of its atom's shortest bond, so a change in that bond at the face changes the value by that alone.", "The cut breaks 50.2 Pd–Pd (2.83 Å) bonds per nm², for the two new faces together.", "The slab is bare and stoichiometric. A learned potential (PET-OMat) chose its cut and starting positions, from which r²SCAN relaxed it. A reconstruction may have been missed, and no other thickness was tried.", "The remaining notes are on the crystal's structure and ground state.", "r²SCAN can give a metal moments that are too large, or that the real one lacks, and can choose the wrong order."], "values": {"surface_energy_J_per_m2": 1.58, "work_function_eV": 4.75, "tensile_surface_stress_averaged_over_directions_N_per_m": 1.9, "outer_atoms_move_out_from_slab_middle_A": {"Pd": 0.0}, "moment_within_spheres_of_topmost_atoms_μB": {"Ni": 0.97}, "their_moment_within_spheres_in_the_crystal_μB": {"Ni": 0.89}}, "structure": {"cell": {"a": 3.989, "b": 10.472, "c": 3.994}, "sites": [["Ni", "2a", 0, 0, 0], ["Pd", "4i", 0, 0.3456, 0], ["Pd", "4j", 0, 0.1541, 0.5], ["Al", "2c", 0.5, 0, 0.5]], "relaxed_in": "r²SCAN", "starting_structure": "a calculated one from the Alexandria database", "slab": {"atoms": 12, "thickness_A": 10.5, "surface_cell": {"a": 3.99, "b": 3.99, "gamma": 90.0}}}, "ground_state": {"method": "r²SCAN", "program": "dft", "energy_above_hull_meV_per_atom": 6, "magnetic_order": "antiferromagnetic"}, "run_times": {"this_property": ["The learned potential PET-OMat, first guess at the structure, which DFT may not use (12 atoms): 7 s on 4 vCPUs (Intel Xeon).", "The learned potential PET-OMat, screening and relaxations of candidate slabs, 3 runs (at most 96 atoms): from 38 s (1 face) to 2.1 min (13 faces) on 16 vCPUs, summing to 4.0 min.", "r²SCAN relaxation in a fixed cell, 4 runs (spin-polarised, cell with vacuum): from 46 s (12 atoms, 100 k-points, 4 steps) to 4.5 min (36 atoms, 40 k-points, 4 steps) on 16 vCPUs, summing to 11 min.", "r²SCAN single point, 2 runs (12 atoms, spin-polarised): 94 s (1,372 k-points) and 1.8 min (196 k-points, cell with vacuum) on 4 vCPUs (Intel Xeon 6975P-C).", "r²SCAN single point, 6 runs (spin-polarised): from 23 s (12 atoms, 1,428 k-points) to 15 min (72 atoms, 35 k-points, cell with vacuum) on 16 vCPUs, summing to 25 min.", "Together these used 11 vCPU-hours.", "These runs were for 4 cuts of its faces together."]}}